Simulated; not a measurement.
{"material": "amorphous Si₃₇Ti₃₂Nb₃₁ oxide", "family": "optical oxide films and glasses", "design": {"base": "Ti", "second": "Nb", "second_percent": 31, "third": "Si", "third_percent": 37, "fourth": null, "fourth_percent": 0}, "nominal_atomic_percent": {"Nb": 9.83, "O": 68.3, "Si": 11.73, "Ti": 10.14}, "method": "The learned potential PET-MAD-S 1.6 cooled 6 melts of about 101 atoms (starting temperature 3600 to 4300 K) at 80 to 94 K/ps, with its pressure corrected to DFT's, to 45% of their starting temperature, and then to 300 K in a few ps. r²SCAN+rVV10 then relaxed each glass's atoms and volume at 0 K. Springs kept the hot anions from pairing. So fast a quench leaves more disorder than a real glass has, and the composition may really crystallise or unmix. VASP then calculated the cells in r²SCAN+rVV10 at one k-point, without spin. A cell counts as relaxed if no force is over 0.15 eV/Å. A learned potential proposes how the ions follow a strain or a field, and directions in which it slides are pinned. That can leave one cell's modulus a fifth too high. The moduli are Voigt's averages, an upper bound. Neighbours are counted within 1.32 times the cation's usual distance to its three nearest anions, and their means are over the cations. The mean bond length averages each kind of bond's median. The formation energy is from the elements' crystals and molecules, whose runs had their own cutoff and k-meshes, with no correction. The electrons' responses are plain r²SCAN's. The spectrum is of independent electrons on a finer mesh, with the empty bands raised by HSE06's shift. Tauc's line is fitted where α is 30,000 to 200,000 per cm, and no gap is given where it ends well below the cells' lowest transitions. The index is at 633 nm, from ε∞ in a finite field, with that spectrum's dispersion.", "check_against_measurements": {"summary": "Against measurements on dense films and bulk glasses of oxides and oxynitrides, this method's mean error, and its root-mean-square error in a change, were: density 1% low and 5% (45 cases); Young's modulus 18% low and 21% (29 cases); index 1% high and 3% (34 cases); dielectric constant κ 3% low and 37% (76 cases); Tauc gap 13% low and 23% (31 cases, and 1 with no value). Over amorphous materials of all sorts, they were 1% high and 2% for 50 bond lengths, and 1% high and 13% for 53 coordination numbers. No formation energy or thermal conductivity was compared.", "properties": {"density": {"bar": "met", "least_change_taken_as_resolved": "12%"}, "Young's modulus": {"bar": "missed, with an error in a change of 21% (23% among films), against a bar of 11% and 64% for predicting no change", "least_change_taken_as_resolved": "26%"}, "refractive index": {"bar": "missed, with an error in a change of 4.1% among films, against a bar of 3.5% and 19% for predicting no change", "least_change_taken_as_resolved": "7%"}, "dielectric constant κ": {"bar": "missed, with an error in a change of 37% (45% among films), against a bar of 15% and 90% for predicting no change", "least_change_taken_as_resolved": "57%"}, "Tauc gap": {"bar": "missed, with an error in a change of 23%, against a bar of 9% and 39% for predicting no change", "least_change_taken_as_resolved": "26%"}, "mean bond length": {"bar": "missed, with an error in a change of 2.7% among films, against a bar of 2% and 22% for predicting no change", "least_change_taken_as_resolved": "4%"}, "mean coordination number": {"bar": "missed, with an error in a change of 13% (15% among films), against a bar of 10% and 69% for predicting no change", "least_change_taken_as_resolved": "17%"}}}, "density_g_per_cm3": {"mean": 3.427, "standard_error": 0.065, "cells": 6}, "youngs_modulus_gpa": {"mean": 67.801, "standard_error": 4.201, "cells": 6}, "refractive_index": {"mean": 1.987, "standard_error": 0.025, "cells": 4}, "static_dielectric_constant": {"mean": 15.049, "standard_error": 1.48, "cells": 4}, "tauc_gap_ev": {"mean": 4.292, "standard_error": 0.049, "cells": 4}, "mean_coordination": {"mean": 4.781, "standard_error": 0.039, "cells": 6}, "mean_bond_length_angstrom": {"mean": 1.821, "standard_error": 0.005, "cells": 6}, "formation_energy_ev_per_atom": {"mean": -2.999, "standard_error": 0.006, "cells": 6}, "reuss_lower_bound_on_youngs_modulus_gpa": 52.642, "neighbours": {"Nb": {"O": {"number": 5.433, "median_distance_angstrom": 1.936}}, "O": {"Nb": {"number": 0.787, "median_distance_angstrom": 1.936}, "Si": {"number": 0.686, "median_distance_angstrom": 1.623}, "Ti": {"number": 0.744, "median_distance_angstrom": 1.882}}, "Si": {"O": {"number": 4.0, "median_distance_angstrom": 1.623}}, "Ti": {"O": {"number": 5.049, "median_distance_angstrom": 1.882}}}, "spectrum": {"note": "Near and below the gap it includes the defect states that so fast a quench leaves.", "photon_energy_ev": [3.3, 3.8, 4.3, 4.8, 5.3, 5.8, 6.3, 6.8, 7.3], "epsilon_2": [0.0, 0.0, 0.028, 0.79, 2.736, 4.077, 4.342, 4.141, 3.755]}, "notes_on_the_results": {"remarks": ["HSE06's highest filled and lowest empty levels at Γ, which may be a defect's, lie 4.35, 4.40, 4.19, 4.47 eV apart in the cells. It puts the six levels on each side of the gap 1.16 eV further apart, on average, than r²SCAN does.", "Tauc's line is fitted to the cells' mean r²SCAN spectrum of independent electrons, raised by that much, where α is 30,000 to 200,000 cm⁻¹. α first reaches 10,000 cm⁻¹ at 4.45 eV and 100,000 cm⁻¹ at 4.90 eV.", "The cells' own indices are 1.940, 1.994, 2.053, 1.959, and those cells' mean density is 3.509 g/cm³."]}, "run_times": ["melt and quench on the learned potential PET-MAD-S 1.6 (with VASP's single points, to correct its pressure), 6 runs (98 to 104 atoms): 3,798 to 6,524 s each on 4 vCPUs (AMD EPYC, Intel Xeon).", "r²SCAN+rVV10 relaxation in VASP, 6 runs (98 to 104 atoms): 322 to 2,113 s each on 16 vCPUs (AMD EPYC, Intel Xeon).", "r²SCAN response to a field in VASP, 4 runs (101 to 104 atoms): 1,198 to 3,735 s each on 16 vCPUs (AMD EPYC, Intel Xeon).", "r²SCAN+rVV10 force constants in VASP, 4 runs (101 to 104 atoms): 598 to 1,355 s each on 16 vCPUs (AMD EPYC).", "r²SCAN+rVV10 elastic constants in VASP, 6 runs (98 to 104 atoms): 864 to 1,711 s each on 16 vCPUs (AMD EPYC, Intel Xeon).", "HSE06 levels in VASP, 4 runs (101 to 104 atoms): 181 to 373 s each on 16 vCPUs (AMD EPYC, Intel Xeon).", "r²SCAN optical spectrum in VASP, 4 runs (101 to 104 atoms): 536 to 1,890 s each on 16 vCPUs (AMD EPYC, Intel Xeon).", "r²SCAN response to a field in VASP (again, by damped steps, as the Born charges had missed their sum rule) (101 atoms): 3,184 s on 16 vCPUs (AMD EPYC)."]}